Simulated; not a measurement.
{"formula": "VFe5Al2", "space_group": "I4/mmm", "property": "magnetic ground state among collinear orders", "method": {"name": "r²SCAN", "program": "dft", "known_error": "On metals of V to Ni other than oxides and halides in our tests, it told rightly whether a magnet has a net moment or is an antiferromagnet in 82 of 96, made strong magnets' net moments 14% too large on average, and gave moments to 13 of 22 that have no magnetic order. Its competing phases and elements may have used any of our builds. Put on one zero, their energies agreed within 0.13 meV per atom in nine of ten, but about one magnetic run in fifty ended in another state."}, "notes": ["The moments are spins alone, and a site's is that within a sphere whose radius is about 0.4 of its atom's shortest bond.", "A label such as Fe1 counts that element's sites, in the structure's order.", "Moments that are too large can reverse the polarisation's sign, as they do in iron.", "r²SCAN puts the magnetic metals Cr, Fe and Co too low in energy beside many of their compounds, so one that has been made can seem unstable, most of all where that element is among its competing phases.", "In our tests r²SCAN made most magnetic metals' net moments too large, a few by over half. A weak moment can be several times too large, and even a large one may not be real."], "caution": "Some of these results are doubtful; see the notes after them.", "structure": {"cell": {"a": 4.275, "c": 10.939}, "sites": [["V", "2a", 0, 0, 0], ["Fe", "2b", 0, 0, 0.5], ["Fe", "8g", 0, 0.5, 0.121], ["Al", "4e", 0, 0, 0.2537]], "relaxed_in": "r²SCAN", "starting_structure": "a calculated one from the Alexandria database"}, "values": {"magnetic_order": "ferrimagnetic", "kind_of_order_is_decided_in_this_method": true, "net_moment_μB_per_formula_unit": 10.81, "magnetisation_T": 1.26, "site_moments_μB": {"V": -1.32, "Fe1": 2.77, "Fe2": 2.56, "Al": -0.09}, "spin_polarisation_at_fermi_level_percent": -11, "list_of_orders": [{"order": "the ground state's order (spins opposed in all of the Fe2–V pairs at 2.51 Å, none of the Fe2–Fe2 pairs at 2.65 Å and none at 2.82 Å)", "energy_meV_per_magnetic_atom": 0}, {"order": "spins opposed in all of the Fe2–V pairs at 2.51 Å, none of the Fe2–Fe2 pairs at 2.65 Å and all at 2.82 Å", "energy_meV_per_magnetic_atom": 25}, {"order": "spins opposed in 3/4 of the Fe2–V pairs at 2.51 Å, half of the Fe2–Fe2 pairs at 2.65 Å and half at 2.82 Å (1.0 μB on V)", "energy_meV_per_magnetic_atom": 108}]}, "ground_state": {"method": "r²SCAN", "program": "dft", "energy_above_hull_meV_per_atom": 92}, "notes_on_the_results": {"notes": ["By their coarse meshes of k-points, the list's energies can be several meV off.", "The polarisation is averaged over about 0.1 eV, and is negative since it favours the minority spin.", "Spins are opposed in all of the Fe2–V pairs at 2.51 Å and in none of the Fe2–Fe2 pairs at 2.65 Å.", "This is the lowest state found from 26 collinear starts. The list's distances and energies, per V or Fe atom, are from rougher runs with fewer k-points, on the structure relaxed from parallel spins. Some spins of a parallel start turned over by themselves, so there is no relaxed parallel state to compare with. The list leaves out further states, from +110 up."]}}